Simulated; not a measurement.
{"formula": "MnOSe", "space_group": "Pnma", "property": "band gap", "method": {"name": "HSE06, without phonons or spin–orbit coupling", "program": "dft", "known_error": "In our tests on 44 magnetic insulators of 3d metals, HSE06 missed the measured gap, mostly an edge of absorption, by 0.7 eV on average, and was usually too wide."}, "notes": ["Whether the gap is direct is judged in the zone of the magnetic cell, which is twice as large as the crystal's primitive cell and folds its bands.", "HSE06 can hold up moments and open a false gap in a compound that is really a metal, as many with one d electron or a mixed valence are.", "The remaining notes are on the crystal's structure and ground state.", "r²SCAN+rVV10 can choose the wrong magnetic order, or give one to a crystal that really has none."], "caution": "The crystal's structure or ground state is in some doubt; see the notes after the results.", "structure": {"cell": {"a": 5.494, "b": 3.168, "c": 10.77}, "sites": [["Mn", "4c", 0.2161, 0.25, 0.0003], ["O", "4c", 0.4161, 0.25, 0.5848], ["Se", "4c", 0.0784, 0.25, 0.3641]], "relaxed_in": "r²SCAN+rVV10", "starting_structure": "a calculated one from the Alexandria database"}, "values": {"band_gap_eV": 0.48, "gap_type": "indirect", "least_direct_gap_eV": 1.16}, "ground_state": {"method": "r²SCAN+rVV10", "program": "dft", "energy_above_hull_meV_per_atom": 141, "band_gap_eV": 0.17, "magnetic_order": "antiferromagnetic"}, "notes_on_the_results": {"notes": ["The remaining notes are on the crystal's structure and ground state.", "In its magnetic order, a distortion strains the crystal by up to 0.3%, which is averaged out in the structure that is given."]}, "run_times": {"this_property": ["HSE06 single point with band energies (24 atoms, 24 k-points, bands at 3 k-points, spin-polarised): 2.0 min on 16 vCPUs (AMD EPYC).", "PBEsol+U single point, 6 runs (24 atoms, 15 k-points, spin-polarised): 13 to 23 s each on 4 vCPUs (AMD EPYC), summing to 1.7 min.", "PBEsol+U search for the lowest filling of the orbitals (24 atoms, 15 k-points, spin-polarised, light settings): 53 s on 4 vCPUs (AMD EPYC).", "HSE06 single point with band energies (24 atoms, 24 k-points, bands at 3 k-points, spin-polarised): 10 min on 16 vCPUs (AMD EPYC).", "Together these used 3.5 vCPU-hours."]}}